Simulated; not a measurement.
{"formula": "C17H15N3O4S", "space_group": "P-1", "property": "point defect", "of": {"defect": "Cl on O's site", "site": ["O", "2i", 0.4779, 0.5575, 0.7422]}, "method": {"name": "HSE06 supercell at one k-point, with the atoms held where r²SCAN+rVV10 left them after a search in PBEsol, and corrected for its size", "program": "VASP 6.6.1, with our DFT code for the band gap and the permittivities, and pydefect 0.10.1 for the correction"}, "notes": ["Charges from +1 to −1 were calculated, in a supercell of 160 atoms whose images lie 9.9 Å apart. There, at one mean-value k-point, away from Γ, VASP relaxed twelve defect structures with PBEsol, and then, with r²SCAN+rVV10, the best at each charge that the defect held. A relaxation stops, often at its first step in the second functional, once it is predicted to gain under 4 meV more in the first or 8 meV in the second, and that gain is counted. One that runs out of steps may have up to 50 meV left. The size correction (after Kumagai and Oba) uses a static permittivity of 2.9 to 4.4 by axis. Of three sites it is on the one that is lowest at a charge of +1, by 0.09 and 1.21 eV in PBEsol. Its other charges were started only there, and on another site its levels may differ. Of the four sites that O has, only three were calculated.", "Only the nearest neighbours are listed, so longer bonds may be left out.", "The remaining notes are on the crystal's structure and ground state.", "In a crystal of molecules, the gap in r²SCAN+rVV10 was typically 35 to 45% narrower than by G₀W₀ in our tests."], "caution": "Some of these results are doubtful; see the notes after them.", "structure": {"cell": {"a": 7.159, "b": 9.186, "c": 12.96, "alpha": 67.66, "beta": 85.75, "gamma": 73.79}, "sites": [["C", "2i", 0.0143, 0.2734, 0.2995], ["C", "2i", 0.0929, 0.1124, 0.3527], ["C", "2i", 0.0783, 0.6198, 0.643], ["C", "2i", 0.185, 0, 0.2951], ["C", "2i", 0.2084, 0.3857, 0.6145], ["C", "2i", 0.2077, 0.7996, 0.9095], ["C", "2i", 0.2216, 0.5253, 0.5205], ["C", "2i", 0.2678, 0.3507, 0.9862], ["C", "2i", 0.2791, 0.2278, 0.6157], ["C", "2i", 0.2791, 0.288, 0.9029], ["C", "2i", 0.3124, 0.5082, 0.4256], ["C", "2i", 0.3692, 0.2118, 0.521], ["C", "2i", 0.3862, 0.3494, 0.4293], ["C", "2i", 0.3794, 0.8345, 0.058], ["C", "2i", 0.3865, 0.7719, 0.9745], ["C", "2i", 0.4346, 0.3198, 0.0474], ["C", "2i", 0.4548, 0.1936, 0.8809], ["H", "2i", 0.0911, 0.0599, 0.4432], ["H", "2i", 0.0224, 0.3278, 0.2099], ["H", "2i", 0.1035, 0.9101, 0.3084], ["H", "2i", 0.0794, 0.872, 0.9357], ["H", "2i", 0.1303, 0.4222, 1.0033], ["H", "2i", 0.1931, 0.0658, 0.2056], ["H", "2i", 0.2243, 0.8611, 0.8202], ["H", "2i", 0.185, 0.682, 0.9205], ["H", "2i", 0.2649, 0.121, 0.686], ["H", "2i", 0.3314, 0.9297, 0.3307], ["H", "2i", 0.2413, 0.9056, 0.0756], ["H", "2i", 0.3274, 0.6122, 0.3528], ["H", "2i", 0.4274, 0.0916, 0.5186], ["H", "2i", 0.427, 0.3693, 0.1118], ["H", "2i", 0.4622, 0.1426, 0.8173], ["O", "2i", 0.0534, 0.183, 0.8153], ["O", "2i", 0.0922, 0.57, 0.1395], ["O", "2i", 0.4582, 0.8161, 0.6654], ["O", "2i", 0.4779, 0.5575, 0.7422], ["N", "2i", 0.1145, 0.4475, 0.6928], ["N", "2i", 0.1403, 0.6659, 0.541], ["N", "2i", 0.49, 0.3236, 0.3341], ["S", "2i", 0.0689, 0.3296, 0.8248]], "relaxed_in": "r²SCAN+rVV10", "starting_structure": "a measured one from the Crystallography Open Database"}, "values": {"host_band_gap_eV": 2.93, "stable_charges": [1, 0, -1], "transition_levels": [{"charges": "+1/0", "above_valence_band_eV": 0.37, "below_conduction_band_eV": 2.56}, {"charges": "0/-1", "above_valence_band_eV": 2.84, "below_conduction_band_eV": 0.1}]}, "ground_state": {"method": "r²SCAN+rVV10", "program": "our DFT code", "energy_above_hull_meV_per_atom": 319, "magnetic_order": "none"}, "notes_on_the_results": {"notes": ["VASP then ran HSE06 on three of the defect's structures and on the perfect cell, with the atoms held. Those are the states that were stable in r²SCAN or might become so, and the hybrid hasn't tested any other charge. The valence-band top is the perfect cell's highest level, moved by r²SCAN's step from its k-point to the true top, and the gap of 2.9 eV is HSE06's by our DFT code.", "As the Fermi level rises through the gap, the defect's charge goes from +1 to 0, then −1. (+1/0) lies 0.37 eV above the valence-band top and 2.56 eV below the conduction-band bottom. (0/−1) lies 2.84 eV above the valence-band top and 0.10 eV below the conduction-band bottom.", "Counting from the valence-band top, the study from r²SCAN+rVV10's energies, in the same gap, has (+1/0) at 0.51 eV; (0/−1) at 2.56 eV.", "At a charge of +1, it has 1 N at 1.75 Å, where O had 1 N at 1.23 Å, and lies 0.4 Å off the site. At a charge of 0, with one unpaired electron and 66% of the atoms' spin on one O and one N, it has 1 N at 1.78 Å, where O had 1 N at 1.23 Å. At a charge of −1, it has 1 N at 2.30 Å and 2 H at 2.55 Å, where O had 1 N at 1.23 Å and 2 H at 2.43 Å, and lies 0.4 Å off the site, and one N atom has moved 0.9 Å away from the defect's site.", "At a charge of −1, HSE06 leaves a force of 1.0 eV/Å, net of any in the perfect cell, on an atom, so that state might gain up to some tenths of an eV by relaxing.", "The level (0/−1) lies so near the conduction-band bottom that the charge −1 may not be stable. HSE06 often makes so wide a gap too narrow, by a few tenths of an eV or, in the widest, by over 2 eV, so levels may lie further from one edge or both than is given, and one just inside the true gap may be missed.", "The remaining notes are on the crystal's structure and ground state.", "Its volume ends 9% smaller than in the measured structure from which it began. The calculation leaves out thermal and zero-point expansion."], "on_the_method": {"known_error": "Twenty donors' levels were 0.13 eV from measured ones on average, but the eight deeper than 0.1 eV were 0.3 off and the worst 1.2."}}, "run_times": {"this_property": ["Our DFT code, r²SCAN single point, 2 runs (80 atoms): 23 s (18 k-points) and 38 s (64 k-points) on 16 vCPUs (Intel Xeon).", "Our DFT code, r²SCAN single point with band energies, 4 runs (80 atoms): from 25 s (24 k-points, bands at 4 k-points) to 46 s (18 k-points, bands at 15 k-points) on 16 vCPUs (Intel Xeon), summing to 2.5 min.", "Our DFT code, HSE06 single point with band energies (80 atoms, 12 k-points, bands at 2 k-points): 5.9 min on 32 vCPUs (Intel Xeon).", "Our DFT code, r²SCAN DFPT Γ-point phonons, permittivity and Born charges with their ground state (80 atoms, 24 k-points, further k-points of its own for the field's response): 11 min on 16 vCPUs (Intel Xeon).", "pydefect, finite-size charge corrections, 13 runs: 2 to 4 s each on 4 vCPUs, summing to 36 s.", "Its runs, timed or not, include those on the perfect crystal, and the semilocal search for the defect's structures."]}}